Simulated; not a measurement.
{"formula": "Ag3GaAl3", "space_group": "P6_3/m", "property": "Bader charges", "method": {"name": "r²SCAN, with Bader's analysis of the density", "program": "our DFT code", "known_error": "In our tests on over 100 crystals, our DFT code's and VASP's mean charges of an element differed by 0.01 e in the median, and by about 0.3 e at most, in perchlorates, where our DFT code's match a calculation with all the electrons."}, "notes": ["A Bader charge is not an oxidation state: in a salt it's usually smaller, and in an alloy it also counts how the atoms share the space.", "Our own script averages the atoms' charges, and gives any maximum of the density on a bond between two like atoms of a non-metal or metalloid to those atoms.", "Electrons between the atoms, as in an electride, count as an atom's unless the density has a maximum there."], "structure": {"cell": {"a": 7.459, "c": 4.84}, "sites": [["Ag", "6h", 0.4638, 0.0897, 0.25], ["Ga", "2c", "1/3", "2/3", 0.25], ["Al", "6h", 0.046, 0.8092, 0.25]], "relaxed_in": "r²SCAN", "starting_structure": "a calculated one from the Alexandria database"}, "values": {"mean_charges_e": {"Ag": -0.55, "Ga": -0.1, "Al": 0.59}, "mean_basin_volumes_Å3": {"Ag": 19.5, "Ga": 17.0, "Al": 13.7}}, "ground_state": {"method": "r²SCAN", "program": "our DFT code", "energy_above_hull_meV_per_atom": 95, "magnetic_order": "none"}, "run_times": {"this_property": ["Our DFT code, r²SCAN single point with Bader charges (14 atoms, 539 k-points): 10 s on 16 vCPUs (Intel Xeon)."]}}